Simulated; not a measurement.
{"formula": "Sc6Mg2O", "space_group": "Fm-3m", "property": "phonon-limited electrical resistivity", "method": {"name": "An attempt at harmonic phonons and their coupling to each spin's electrons by linear response in PBEsol, without spin–orbit coupling", "program": "dft", "known_error": "It leaves out magnons and disorder of the spins, and in our tests it gave 0.24 to 0.79 times the measured resistivities of seven magnets that are ordered at 300 K, and Fe's current a polarisation of 21%, against 77% measured in a film (arXiv:2412.20531)."}, "notes": ["It's in PBEsol since we don't run r²SCAN's linear response on magnets."], "caution": "The crystal's structure or ground state is in some doubt; see the notes after the results.", "values": {"resistivity_300K_microohm_cm": null}, "structure": {"cell": {"a": 9.096}, "sites": [["Sc", "24e", 0.245, 0, 0], ["Mg", "8c", 0.25, 0.25, 0.25], ["O", "4a", 0, 0, 0]], "relaxed_in": "r²SCAN", "starting_structure": "a calculated one from the Alexandria database"}, "ground_state": {"method": "r²SCAN", "program": "dft", "energy_above_hull_meV_per_atom": 52, "magnetic_order": "ferromagnetic", "kind_of_order_is_decided_in_this_method": false}, "notes_on_the_results": {"notes": ["No value is given. PBEsol loses its moments, so the response would be of another state than the ground state's. Either state may be the real one.", "The remaining notes are on the crystal's structure and ground state.", "The magnetic order is undecided, since the lowest states are too close to rank with confidence. DFT often gives a metal weak moments that the real one lacks, so this one's may not be real."]}, "run_times": {"this_property": ["PBEsol single point, 3 runs (9 atoms): from 4 s (8×8×8 k-mesh) to 11 s (8×8×8 k-mesh, spin-polarised) on 4 vCPUs, summing to 24 s.", "PBEsol relaxation (9 atoms, 6×6×6 k-mesh, 6 steps): 9 s on 4 vCPUs (Intel Xeon 6975P-C).", "Together these used 2.2 vCPU-minutes."]}}